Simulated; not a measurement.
{"formula": "Ba2Fe2OS2F2", "space_group": "I4/mmm", "property": "lattice thermal conductivity", "of": {"temperature_K": 600}, "method": {"name": "the phonons' Boltzmann equation with three-phonon, four-phonon and isotope scattering but none by spins, and wave-like tunnelling between branches, on forces from r²SCAN", "program": "The DFT code, phono3py 4.13 and FourPhonon 1.3, with our own scripts for the force constants", "known_error": "In our tests near 300 K, some in PBEsol, crystals that were too anharmonic for this method or had imaginary modes came out at 0.3 to 4 times the measured value."}, "notes": ["Wavevectors q are in the reciprocal axes of the conventional cell.", "The remaining notes are on the crystal's structure and ground state.", "r²SCAN can choose the wrong magnetic order, or give one to a crystal that really has none.", "r²SCAN puts the magnetic metals Cr, Fe and Co too low in energy beside many of their compounds, so this crystal's energy above the hull may be too high."], "caution": "Some of these results are doubtful; see the notes after them.", "values": {"conductivity_W_per_m_K": null}, "structure": {"cell": {"a": 4.106, "c": 19.222}, "sites": [["Ba", "4e", 0, 0, 0.1659], ["Fe", "4c", 0, 0.5, 0], ["O", "2a", 0, 0, 0], ["S", "4e", 0, 0, 0.4147], ["F", "4d", 0, 0.5, 0.25]], "relaxed_in": "r²SCAN", "starting_structure": "a measured one from the Crystallography Open Database"}, "ground_state": {"method": "r²SCAN", "program": "dft", "energy_above_hull_meV_per_atom": 39, "magnetic_order": "antiferromagnetic"}, "notes_on_the_results": {"notes": ["The conductivity isn't settled, since at 600 K the calculated widths of its phonons are on average 8.9% of their frequencies, and we trust this perturbation theory only up to 8%. Without four-phonon scattering, whose calculated rates are unsure once they are so high, the mean width would be 5.9%. The fitted force constants give no imaginary phonon.", "The solution itself came to 1.60 W/(m K), as a mean over directions. That and the figures below may be far off, and count as no values. In our tests, crystals that were too anharmonic mostly came out at 0.4 to 0.9 times their measured conductivities, but CuI at 4 times. The force constants were fitted to the forces in 22 randomly displaced supercells, with Born charges found by perturbation theory with PBEsol+U, on the crystal as relaxed in that, with a U of 3.5 eV on Fe.", "By direction, the solution came to 1.88 W/(m K) in the plane of a and b, and 1.05 along c.", "The forces are those of the antiferromagnetic state that was calculated, at 0 K. Its spins then have less symmetry than the crystal, so the fit averages the force constants over their domains, and misses the harmonic forces by 5.3%. Heat that the spins carry is left out, and so is their scattering of phonons. That scattering would lower the lattice's part, above all where the spins are disordered. In our test at 300 K, MnF₂, MnO and MnTe, and NiO and Fe₂O₃ with a U, came out at 0.7 to 1.4 times their measured conductivities, but Cr₂O₃ at 3.4 times.", "The heat capacity is 2.25 MJ/(m³ K). In displacements as large as classical thermal motion's, the cubic forces are 29% of the harmonic ones. The strongest bonds set that figure, which says little of a loosely held atom. Over all the modes, most of which carry little heat, the phonons' widths are on average 8.9% of their frequencies, and would be 5.9% without four-phonon scattering. Four-phonon collisions make 19% of the scattering of those that carry the heat.", "Half of the heat is carried by phonons below 51 cm⁻¹, and nine tenths below 206, in a spectrum that reaches 456 and whose widest gap runs from 368 to 392. Half is carried by free paths of over 9.2 nm, in modes that hold 1.0% of the heat capacity. Half is carried by phonons that are faster than 2.4 km/s, and half by those that live longer than 4.3 ps. These medians follow whichever modes still carry the heat, so more scattering can raise them.", "By frequency, in steps of 25 cm⁻¹ from zero, the shares of the heat are 22, 26, 19, 10, 4, 3, 2, 2, 3 and 4%, with 4% above 250. By branch, counted from the lowest at each wavevector, the first 6 carry 21, 24, 25, 3, 3 and 1%, and the other 21 together 22%.", "These are the 8 modes with the largest shares of the heat on this mesh of 1,014 wavevectors, each with its number of equivalent wavevectors, its frequency, speed and lifetime, and their joint share: branch 3 at q = (1/13, 0, 0), ×4, 31 cm⁻¹, 4.8 km/s, 17 ps, 5.8%; branch 2 at q = (1/13, 0, 0), ×4, 19 cm⁻¹, 3.0 km/s, 36 ps, 4.7%; branch 3 at q = (0, 0, 1/3), ×2, 25 cm⁻¹, 4.2 km/s, 38 ps, 4.4%; branch 1 at q = (1/13, 0, 1/3), ×8, 21 cm⁻¹, 2.4 km/s, 32 ps, 4.4%; branch 3 at q = (1/13, 0, 1/3), ×8, 40 cm⁻¹, 4.5 km/s, 6.8 ps, 3.4%; branch 2 at q = (1/13, 0, 1/3), ×8, 24 cm⁻¹, 2.8 km/s, 15 ps, 2.7%; branch 1 at q = (1/13, 0, 0), ×4, 17 cm⁻¹, 2.7 km/s, 22 ps, 2.3%; branch 2 at q = (1/13, 1/13, 1/3), ×8, 27 cm⁻¹, 2.4 km/s, 15 ps, 1.9%. The modes nearest Γ also stand for the longer waves that the mesh misses, so their shares, and those of the lowest frequencies, depend on the mesh. The four-phonon rates are sampled at random, so the lifetime and share of a mode that is scattered mostly that way can be far off.", "It would be 23% higher without four-phonon scattering, the same with one isotope of each element, and 1% lower by relaxation times, which treat every collision as resisting the flow. Tunnelling between modes gives 18% of it, or 0.28 W/(m K), which is left out of the shares of the heat above. Our own correction for the longest sound waves, which phono3py's mesh samples poorly, gives 11% of the conductivity. In grains of 100 nm, whose walls scatter every phonon, it is 1.34 W/(m K), or 84% as much. Of the heat in those grains, tunnelling aside, half is carried below 63 cm⁻¹ and nine tenths below 224, and the lowest three branches carry 63%. With the bulk crystal's tunnelling, the conductivity within such a grain is 1.60 W/(m K) along a, 1.60 along b and 0.81 along c. Tunnelling isn't calculated again for the mean values without four-phonon scattering, with one isotope of each element and in grains, but is held at 0.28 W/(m K).", "By the fitted force constants, the lowest optical mode at Γ is 74 cm⁻¹, moving the atoms mostly perpendicular to c, with 62% of its kinetic energy on Fe and 29% on Ba; and the lowest mode of the waves that double the cell, at the zone-boundary point q = (0, 0, 1), is 43 cm⁻¹, moving the atoms mostly perpendicular to c, with 57% of its kinetic energy on Fe, 22% on Ba and 15% on S.", "At 600 K its phonons are strongly damped. Heat then also shifts their frequencies, which is left out, and can change the value by a third or more.", "A separate calculation of its harmonic spectrum, by frozen waves, found no imaginary mode at its own wavevectors.", "The remaining notes are on the crystal's structure and ground state.", "Without a U, the gap in r²SCAN of a compound with moments on an open d shell can be several times too narrow."]}, "run_times": {"this_property": ["Drawing of randomly displaced supercells: 1 s on 4 vCPUs (AMD EPYC).", "r²SCAN single point, 26 runs (spin-polarised): from 50 s (108 atoms, 4 k-points) to 8.0 min (180 atoms, 2×2×2 k-mesh) on 16 vCPUs (AMD EPYC), summing to 71 min.", "PBEsol+U single point, 3 runs (36 atoms, spin-polarised): from 12 s (18 k-points) to 24 s (75 k-points) on 16 vCPUs (AMD EPYC), summing to 52 s.", "PBEsol+U search for the lowest filling of the orbitals (36 atoms, 9 k-points, spin-polarised, light settings): 2.3 min on 4 vCPUs (AMD EPYC).", "PBEsol+U relaxation (36 atoms, 18 k-points, spin-polarised, 6 steps): 30 s on 16 vCPUs (AMD EPYC).", "PBEsol+U single point with band energies, 3 runs (36 atoms, 75 k-points, spin-polarised): from 40 s (bands at 10 k-points) to 67 s (bands at 61 k-points) on 16 vCPUs (AMD EPYC), summing to 2.9 min.", "PBEsol+U DFPT permittivity and Born charges with their ground state (36 atoms, 32 k-points, 128-point k-mesh for the field's response in a reduced basis, spin-polarised): 9.8 min on 32 vCPUs (AMD EPYC).", "phono3py and FourPhonon, phonon Boltzmann transport with three-phonon scattering and randomly sampled four-phonon processes, after a fit of force constants to given forces (9 atoms, 1,014 three-phonon q-points): 3.1 min on 16 vCPUs (Intel Xeon).", "Together these used 26 vCPU-hours."]}}